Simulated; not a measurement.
{"formula": "Pd6Pt3Sn", "space_group": "P2_1/m", "property": "vacancy", "of": {"defect": "Pd vacancy", "site": ["Pd", "2e", 0.3596, 0.25, 0.7955], "ends_as": "Sn on Pd's site beside a vacancy of Sn", "charge": 0}, "method": {"name": "r²SCAN supercell, relaxed in a fixed cell", "program": "dft", "known_error": "In 25 pure metals the vacancy's energy was 0.3 eV from the measured one on average and up to 1.1 eV off; no alloy or metallic compound was checked, and of magnetic compounds only two oxides, whose O vacancies were 0.3 and 0.9 eV too high."}, "notes": ["It is in a supercell of 60 atoms that repeats every 9.6 Å.", "In the compound the chemical potential of Pd is at most its element's, and wherever it is lower, the vacancy costs less by as much.", "An element's sites are numbered in the order in which the structure lists them.", "The values leave out spin–orbit coupling."], "structure": {"cell": {"a": 8.763, "b": 3.969, "c": 8.907, "beta": 91.41}, "sites": [["Pd", "2e", 0.1386, 0.25, 0.1886], ["Pd", "2e", 0.2509, 0.25, 0.4926], ["Pd", "2e", 0.3596, 0.25, 0.7955], ["Pd", "2e", 0.6546, 0.25, 0.7048], ["Pd", "2e", 0.7575, 0.25, 0.0026], ["Pd", "2e", 0.8412, 0.25, 0.3091], ["Pt", "2e", 0.4493, 0.25, 0.0982], ["Pt", "2e", 0.5452, 0.25, 0.4029], ["Pt", "2e", 0.9508, 0.25, 0.5966], ["Sn", "2e", 0.0669, 0.25, 0.8757]], "relaxed_in": "r²SCAN", "starting_structure": "a calculated one from the Alexandria database"}, "values": {"formation_energy_with_its_atom_put_in_its_element_eV": 0.23, "the_same_with_no_atom_moved_eV": 1.36, "element_as": "fcc Pd (space group Fm-3m, ferromagnetic in r²SCAN, unlike the real metal; the moments lower that metal by about 10 meV per Pd atom)", "change_of_net_moment_muB": 0.0}, "ground_state": {"method": "r²SCAN", "program": "dft", "energy_above_hull_meV_per_atom": 47, "magnetic_order": "none"}, "notes_on_the_results": {"notes": ["Of the sites that DFT relaxed, the cheapest is Pd3.", "Relaxing moves the nearest atoms: 1 Sn by 2.55 Å inwards; 6 Pd by 0.02 Å inwards on average; 5 Pt by 0.01 Å inwards on average. One Sn atom moves into the empty site and leaves its own, so the defect is an antisite beside a vacancy of Sn. The distances that shorten by 0.4 Å or more, to under 3.6 Å, are 1 Pt–Sn from 3.85 to 2.77 Å, 4 Pt–Sn from 4.69 to 2.82 Å, 1 Pd–Sn from 5.41 to 2.82 Å and 1 Pd–Sn from 3.81 to 2.88 Å.", "One Pd lies 6.2 Å away, about as far as the supercell reaches, yet its bond to one Sn, which is 5.2 Å from the defect, goes from 2.71 to 2.85 Å. So the distortion may be that of the defect and its copies together, and a lone one's may differ. A learned potential (PET-OMat) gave DFT its first guesses. It also pushed the atoms around this vacancy to look for other minima, and the lowest that it reached in that way led DFT to the form that counts. Such a search can miss a still lower one. Also relaxed: Pd6, 0.55 eV higher (its largest move is Sn's 0.12 Å); Pd5, 0.80 eV higher (its largest move is Pd's 0.12 Å); Pd1, 0.83 eV higher (its largest move is Pd's 0.14 Å); Pd3 from its first guess, 0.90 eV higher; Pd2, 1.04 eV higher. That comparison is only on the relaxation's coarser k-points. A further site was relaxed only with that potential, which can't rule out Pd4."]}, "run_times": {"this_property": ["The learned potential PET-OMat, relaxations of a supercell with a vacancy (59 atoms, 6 defect positions): 34 s on 16 vCPUs (AMD EPYC).", "r²SCAN relaxation in a fixed cell, 7 runs (3×3×3 k-mesh, 4 steps): from 3.0 min (60 atoms) to 4.7 min (59 atoms) on 16 vCPUs (Intel Xeon), summing to 26 min.", "r²SCAN single point, 19 runs: from 51 s (59 atoms, 3×3×3 k-mesh) to 8.4 min (59 atoms, 3×3×3 k-mesh, spin-polarised) on 16 vCPUs, summing to 89 min.", "r²SCAN single point (20 atoms, 81 k-points): 75 s on 4 vCPUs (Intel Xeon).", "Together these used 31 vCPU-hours.", "Its runs, timed or not, include those on the perfect crystal, but not any shared ones behind its element's energy."]}}